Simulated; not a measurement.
{"formula": "Ag3FeF8", "space_group": "P1", "property": "relaxed structure and formation energy", "method": {"name": "r²SCAN", "program": "dft", "known_error": "On oxides and halides in our tests, it missed measured formation enthalpies by 0.07 eV per atom and volumes by 1% on average. Its competing phases and elements may have used any of our builds. Put on one zero, their energies agreed within 0.13 meV per atom in nine of ten, but about one magnetic run in fifty ended in another state."}, "notes": ["A learned potential took the relaxation's first steps, and DFT finished it. No distortion of lower symmetry was looked for, except any that an order of spins or orbitals brings, so the crystal may be unstable against one.", "The hull is built from a list of measured and predicted phases of these elements, in the same method. Most of those were relaxed by a learned potential and then loosely by DFT, which in a few left the potential's cell as it was.", "In our tests the cohesive energies of 22 transition metals missed by 0.4 eV per atom on average, and a compound carries its elements' errors in proportion.", "A label such as Ag1 counts that element's sites, in the structure's order.", "The formation energy is relative to fcc Ag, ferromagnetic bcc Fe and F₂ molecules.", "Its gap is called direct or indirect in the zone of the magnetic cell, which is twice as large as the crystal's primitive cell and folds its bands.", "r²SCAN can choose the wrong magnetic order, or give one to a crystal that really has none."], "caution": "Some of these results are doubtful; see the notes after them.", "structure": {"cell": {"a": 5.508, "b": 6.034, "c": 6.609, "alpha": 88.93, "beta": 88.43, "gamma": 63.89}, "sites": [["Ag", "1a", 0, 0, 0], ["Ag", "1a", 0.0024, 0.5044, 0.7447], ["Ag", "1a", 0.4949, 0.5018, 0.2491], ["Fe", "1a", 0.9905, 0.0214, 0.4943], ["F", "1a", 0.1888, 0.6559, 0.4877], ["F", "1a", 0.2032, 0.6115, 0.0091], ["F", "1a", 0.2167, 0.0052, 0.2579], ["F", "1a", 0.2172, 0.0712, 0.6793], ["F", "1a", 0.7239, 0.0381, 0.3154], ["F", "1a", 0.7914, 0.3911, 0.0032], ["F", "1a", 0.7939, 0.3891, 0.4861], ["F", "1a", 0.806, 0.9674, 0.7352]], "relaxed_in": "r²SCAN", "before_relaxation": {"source": "a calculated one from the Alexandria database", "space_group": "C222", "cell": {"a": 5.65, "b": 10.956, "c": 6.654}, "sites": [["Ag", "2a", 0, 0, 0], ["Ag", "4k", 0.25, 0.25, 0.7475], ["Fe", "2d", 0, 0, 0.5], ["F", "4g", 0, 0.1948, 0], ["F", "4h", 0, 0.1864, 0.5], ["F", "8l", 0.2344, 0.0184, 0.7109]]}}, "values": {"formation_energy_eV_per_atom": -1.67, "energy_above_hull_meV_per_atom": 71, "cohesive_energy_eV_per_atom": 3.36, "band_gap_eV": 0.13, "gap_is_direct": false, "least_direct_gap_eV": 0.4, "density_g_per_cm3": 4.48, "volume_Å3_per_atom": 16.43, "magnetic_order": "antiferromagnetic", "kind_of_order_is_decided_in_this_method": false, "net_moment_μB_per_formula_unit": 0.0, "dimensions_of_bonding": 3, "is_polar": true, "nearest_neighbours_Å": {"Fe–F": 1.88, "Ag–F": 2.11}, "neighbours": {"Ag1": "6 F (4 at 2.11 to 2.13 and 2 at 2.50 to 2.53 Å)", "Ag2": "6 F at 2.30 to 2.51 Å", "Ag3": "6 F (4 at 2.17 to 2.18 and 2 at 2.55 to 2.74 Å)", "Fe": "6 F at 1.88 to 2.00 Å [FeF₆ octahedron, angles 84 to 98°]", "F1, F4 and F7": "1 Fe at 1.89 to 2.00 Å and 2 Ag at 2.17 to 2.53 Å", "F2 and F6": "3 Ag at 2.11 to 2.34 Å", "F3 and F8": "1 Fe at 1.95 to 1.96 Å and 2 Ag (1 at 2.12 to 2.13 and 1 at 2.51 to 2.74 Å)", "F5": "1 Fe at 1.88 Å and 2 Ag at 2.50 and 2.55 Å"}, "shortest_distances_of_other_pairs_Å": {"Ag–Fe": 3.27, "Ag–Ag": 3.46}, "lowest_mixture_of_other_formulas": [{"formula": "AgF2", "space_group": "Pbca", "share_of_atoms": 0.5, "formation_energy_eV_per_atom": -1.328, "structure_is_from": "the Materials Project"}, {"formula": "Ag2FeF5", "space_group": "Immm", "share_of_atoms": 0.333, "formation_energy_eV_per_atom": -1.919, "structure_is_by_analogy": true}, {"formula": "FeF3", "space_group": "R-3c", "share_of_atoms": 0.167, "formation_energy_eV_per_atom": -2.621, "structure_is_from": "the Materials Project"}], "energy_above_that_mixture_meV_per_atom": 71}, "notes_on_the_results": {"notes": ["The crystal's relaxation began in space group C222 with 12 atoms in the primitive cell, and didn't keep that symmetry.", "Through its 6 F, Ag1 shares edges with 4 Ag and 2 Fe. Through their 6 F, Ag2 and Ag3 each share edges with 2 Ag and 2 Fe, and corners with 4 Ag (Ag–F–Ag 137 to 150°). Through its 6 F, Fe shares edges with 6 Ag.", "Another structure of this formula, one from Alexandria in space group C222, lies 6 meV per atom above the crystal.", "The magnetic order is undecided, since the lowest states are too close to rank with confidence.", "Without a U, the gap in r²SCAN of a compound with moments on an open d shell can be several times too narrow."]}, "run_times": {"relaxation_and_ground_state": ["The learned potential PET-OMat, first guess at the structure, which DFT may not use (12 atoms): 10 s on 4 vCPUs (AMD EPYC).", "r²SCAN single point, 8 runs (12 atoms): from 16 s (144 k-points, light settings) to 90 s (144 k-points, spin-polarised, light settings) on 4 vCPUs, summing to 4.5 min.", "r²SCAN single point, 20 runs (spin-polarised): from 13 s (12 atoms, 144 k-points, light settings) to 96 s (24 atoms, 240 k-points) on 16 vCPUs, summing to 10 min.", "r²SCAN relaxation, 6 runs: from 18 s (12 atoms, 240 k-points, 8 steps) to 3.9 min (24 atoms, 240 k-points, spin-polarised, 6 steps) on 16 vCPUs (AMD EPYC), summing to 7.3 min.", "r²SCAN single point with band energies, 2 runs (24 atoms, 240 k-points, spin-polarised): 1.8 min (bands at 73 k-points) and 2.6 min (bands at 177 k-points) on 16 vCPUs (AMD EPYC).", "Together these used 6.1 vCPU-hours."]}}